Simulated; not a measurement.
{"formula": "SrBi4S7", "space_group": "Cm", "property": "spontaneous polarisation and its reversal", "method": {"name": "r²SCAN+rVV10, by the Berry phase along a path from a relaxed non-polar structure, at 0 K", "program": "The DFT code, with our own scripts for that structure, the path, the branch and the barrier", "known_error": "No measurement tests this route's polarisation, but those of 22 ferroelectric phases were typically 28% from the measured ones in our tests."}, "notes": ["The polarisation by this route is the change from the reference, a non-polar structure halfway to the reversed crystal, on the one branch that the Berry phase follows over 11 points of a path from there to the crystal, which are interpolated and not relaxed. It is the charge that this route carries, and one that moves other atoms, or turns whole molecules, can give another size or the opposite sign.", "The components add as vectors along the cell's oblique axes, and so aren't projections.", "The reference was relaxed with its symmetry held, and is given with its own axes, origin and order of sites.", "Of three far references that were found, DFT was given only the one that a learned potential, PET-OMat, chose after relaxing each itself. No value here is the potential's.", "References were sought only in the crystal's primitive cell. An antipolar order that needs a larger cell wasn't tried, and could lie far lower, even below the crystal.", "The search can miss a real ferroelectric, as in our tests it did NaNO₂, which reverses by turning its groups.", "Where a cation has a lone pair, as Pb, Bi and Sn can, r²SCAN can greatly overstate the polar distortion, as it did in PbTiO₃ and Sn₂P₂S₆.", "The values leave out spin–orbit coupling.", "The remaining notes are on the crystal's structure and ground state.", "Without spin–orbit coupling, the gap in r²SCAN+rVV10 of a compound of Pb, Bi or Po can be far wider than the real one, as it is in PbTe and Bi₂Te₃.", "With spin–orbit coupling a gap in r²SCAN+rVV10 is usually too narrow, so it needn't be nearer the real one than the gap without."], "caution": "Some of these results are doubtful; see the notes after them.", "values": {"spontaneous_polarisation_μC_per_cm2": null, "switching_barrier_upper_bound_meV_per_atom": 8.1, "polar_well_depth_upper_bound_meV_per_atom": -2.9, "ideal_switching_field_upper_bound_MV_per_cm": null, "polarisation_by_this_route_μC_per_cm2": 5.0, "its_components_along_the_axes_μC_per_cm2": {"a": -4.9, "c": -2.5}, "quanta_between_branches_μC_per_cm2": {"a": 70.6, "c": 58.6}, "shifts_along_the_polarisation_Å": {"Sr": 0.33, "Bi1": -0.38, "Bi2": 0.02, "Bi3": -0.21, "Bi4": 0.2, "S1": -0.08, "S2": 0.39, "S3": -0.02, "S4": -0.54, "S5": 0.18, "S6": -0.26, "S7": 0.33}, "reference_band_gap_eV": 1.25, "reference_energy_above_the_crystal_meV_per_atom": -2.9, "reference_structure": {"space_group": "C2/m", "cell": {"a": 13.695, "b": 4.038, "c": 12.021, "beta": 107.83}, "sites": [["Sr", "2a", 0, 0, 0], ["Bi", "4i", 0.1201, 0, 0.4374], ["Bi", "4i", 0.3182, 0, 0.1687], ["S", "2d", 0, 0.5, 0.5], ["S", "4i", 0.0439, 0, 0.7795], ["S", "4i", 0.2772, 0, 0.6454], ["S", "4i", 0.3367, 0, 0.9564]]}}, "structure": {"cell": {"a": 13.95, "b": 4.025, "c": 11.572, "beta": 102.98}, "sites": [["Sr", "2a", 0, 0, 0], ["Bi", "2a", 0.1485, 0, 0.4674], ["Bi", "2a", 0.2497, 0, 0.8687], ["Bi", "2a", 0.4378, 0, 0.5933], ["Bi", "2a", 0.7695, 0, 0.198], ["S", "2a", 0.0708, 0, 0.6774], ["S", "2a", 0.1468, 0, 0.2313], ["S", "2a", 0.3769, 0, 0.0832], ["S", "2a", 0.5137, 0, 0.4023], ["S", "2a", 0.6483, 0, 0.9776], ["S", "2a", 0.808, 0, 0.4601], ["S", "2a", 0.8453, 0, 0.7809]], "relaxed_in": "r²SCAN+rVV10", "starting_structure": "a calculated one from the Alexandria database"}, "ground_state": {"method": "r²SCAN+rVV10", "program": "dft", "energy_above_hull_meV_per_atom": 36, "magnetic_order": "none"}, "notes_on_the_results": {"notes": ["The polarisation is given as this route's and not as the crystal's, since only long routes were found, and those can differ widely in the charge that they carry.", "The shifts of the crystal's sites run from the reference to the crystal, and are measured from the mean of the S atoms. The largest shift in any direction is 1.07 Å, of S.", "Barrier to reversal: at most 8.1 meV per atom, which is the rise out of the reference, since that lies lower. The crystal needs only 5.2 meV per atom, or less, to fall into it, over a hump at 35% of the way. The points between the two are interpolated and not relaxed, and another route could be easier.", "No switching field is given, since the polarisation, as interpolated over 8 even steps, grows only slowly along part of the path, or falls there.", "The path has a gap at every point that was calculated.", "The search found only far references, which take a large shear, or a shift of over 1.2 Å for some atom or 0.56 Å as a root mean square. A real crystal may well not switch by so long a route.", "The reference lies below the crystal, so the crystal is at best metastable."]}, "run_times": {"this_property": ["The learned potential PET-OMat, screening of polarisation-switching paths (12 atoms, 3 paths): 14 s on 4 vCPUs (AMD EPYC).", "r²SCAN+rVV10 relaxation, 3 runs (12 atoms): from 7 s (30 k-points, 10 steps) to 18 s (32 k-points, 8 steps) on 16 vCPUs, summing to 32 s.", "r²SCAN+rVV10 single point with band energies (12 atoms, 32 k-points, bands at 125 k-points): 6 s on 16 vCPUs (AMD EPYC).", "r²SCAN+rVV10 single point with band energies (12 atoms, 32 k-points, bands at 7 k-points): 6 s on 4 vCPUs (AMD EPYC).", "r²SCAN+rVV10 single point with Berry-phase polarisation, 11 runs (12 atoms, 192 k-points): 7 to 36 s each on 16 vCPUs, summing to 2.5 min.", "Together these used 52 vCPU-minutes."]}}